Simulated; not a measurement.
{"formula": "ZnInGaO4", "space_group": "R3m", "property": "point defect", "of": {"defect": "Ce on In's site"}, "method": {"name": "r²SCAN supercell at one k-point, searched from several starting structures in PBEsol, corrected for its size, and set against HSE06's band edges, with the energies of the states that are stable or nearly so from a larger supercell of 175 atoms", "program": "VASP 6.6.1, with our DFT code for the band edges and the permittivity, and pydefect 0.10.1 for the correction", "known_error": "Levels of a 4f shell weren't checked against measurement, but in r²SCAN Eu's lay 1.1 and 2.9 eV nearer the valence band, in two crystals, than an empirical model of spectra puts them; formation energies were 0.5 eV off for Schottky and Frenkel pairs, nearly all in halides, and a like calculation of neutral oxygen vacancies was 0.8 eV off; those tests had no larger supercell."}, "notes": ["Charges from +1 to −1 were calculated, in a supercell of 63 atoms whose images lie 9.9 Å apart. There, at one mean-value k-point, away from Γ, VASP relaxed twelve defect structures with PBEsol, and then, with r²SCAN, the best at each charge that the defect held. A relaxation stops, often at its first step in the second functional, once it is predicted to gain under 4 meV more in the first or 8 meV in the second, and that gain is counted. One that runs out of steps may have up to 50 meV left. The size correction (after Kumagai and Oba) uses a static permittivity of 9.4 to 13.0 by axis.", "The remaining notes are on the crystal's structure and ground state.", "The gap of an oxide of Zn, Cd, In or tetravalent Sn in r²SCAN is often half the real one."], "caution": "Some of these results are doubtful; see the notes after them.", "values": {"host_band_gap_eV": 3.01, "stable_charges": [1, 0], "further_charges_may_be_stable": true, "transition_levels": [{"charges": "+1/0", "above_valence_band_eV": null, "below_conduction_band_eV": null}], "formation_energy_with_fermi_level_at_valence_band_top_eV": {"+1": -1.8, "0": null}, "formation_energy_with_fermi_level_in_mid_gap_eV": -0.29, "growth_for_these_energies": {"favours_the_defect": "most", "chemical_potentials_from_elements_at_0_K_eV": {"Ce": -5.02, "In": -0.03}, "in_equilibrium_with": ["the phases into which the crystal would decompose, in its place", "solid In₂O₃ from the Materials Project", "solid CeO₂ from the Materials Project", "solid InO from Alexandria"]}, "unpaired_electrons": {"+1": 0, "0": 1}}, "structure": {"cell": {"a": 3.311, "c": 25.764}, "sites": [["Zn", "3a", 0, 0, 0], ["In", "3a", 0, 0, 0.2157], ["Ga", "3a", 0, 0, 0.4316], ["O", "3a", 0, 0, 0.0977], ["O", "3a", 0, 0, 0.3553], ["O", "3a", 0, 0, 0.5074], ["O", "3a", 0, 0, 0.9235]], "relaxed_in": "r²SCAN", "starting_structure": "a calculated one from the Materials Project"}, "ground_state": {"method": "r²SCAN", "program": "our DFT code", "energy_above_hull_meV_per_atom": 22, "magnetic_order": "none"}, "notes_on_the_results": {"notes": ["Aligned by the mean electrostatic potential, HSE06's valence-band top lies 0.96 eV below r²SCAN's, and its conduction-band bottom 0.29 eV above r²SCAN's, whose gap is 1.76 eV with the supercell's settings. Unless it is said below, a deep level stays put while those edges move, so its depth changes by that edge's shift.", "With r²SCAN, VASP also relaxed the states that are stable or nearly so in a larger supercell, of 175 atoms whose images lie 12.8 Å apart, and corrected them likewise. That changed their energies by −0.05 eV at +1 and −0.06 eV at 0 with the electron trapped. The results include those changes, while the structures, the relaxation that follows a capture and any other state's energy are the first cell's. Counting from the valence-band top, the first cell alone gave (+1/0) at 1.95 eV. Not all of that is settled.", "It isn't known whether the defect can turn negative.", "At a charge of +1, it has 6 O at 2.26 Å, where In had 6 O at 2.19 Å. At a charge of 0 the defect has the localised electron. 99% of its orbital is on one Ce. The Ce's 7 bonds to O, of 2.26 to 2.78 Å, lengthen by 0.06 Å.", "These energies put the crystal 22 meV per atom above its competing phases of other formulas, which is within the functional's error, so it is taken as level with them, which narrows the chemical potentials' range or fixes them.", "The following capture's numbers are only for information, and aren't settled, since the energy of one of its two charges isn't. At a charge of 0 the defect can capture a hole from the valence-band top, which frees 1.94 eV. The atoms then move, by 0.9 amu^½ Å in mass-weighted distance, and give 0.62 eV to phonons, so the emission peaks at 1.32 eV. Of that relaxation, 0.32 eV is the correction for the cell's size, mostly for the ions' polarisation beyond it. The motion and its forces are only those within the cell. By the forces that set off that motion, the phonons' mean energy is 64 meV, and so the Huang–Rhys factor is 9.7. That makes the band 0.47 eV wide at half its height in the cold, and 0.51 eV at 300 K. The two states' parabolas cross 0.71 eV up, which is the classical barrier to capture without light. Any error in HSE06's gap passes into these energies.", "Where Ce has a partly filled d or f shell, its levels are less sure, since r²SCAN misplaces such a shell. Spin–orbit coupling is left out, though it is strong in the f shell of Ce. At a charge of −1 the extra electrons spread widely from each of the search's usual starting structures that settled in PBEsol, whose conduction band lies too low. So four distorted starting structures were relaxed again at a k-point where that band lies 1.12 eV higher. None gave a settled structure with those electrons localised in the gap. A DX centre isn't ruled out.", "At a charge of 0 the electron settles deeply on Ce, whose empty levels r²SCAN may put far too low, so that charge's energy and levels aren't settled.", "These numbers aren't settled, and are only for information. With the Fermi level at the valence-band top, the formation energy came out at 0.14 eV at a charge of 0. A localised carrier's energy is from an orbital of the distorted cell without it, and moves with its band edge from r²SCAN to HSE06. Counted from the valence-band top, the runs put the level (+1/0) at 1.94 eV.", "O₂ is taken as no richer than at 1000 K and 1 bar, and all else is at 0 K. With the Fermi level less than 1.80 eV above the valence-band top its energy is below zero, so it would form until it had pushed the Fermi level back.", "Only the nearest neighbours are listed, so longer bonds may be left out. HSE06 often makes so wide a gap too narrow, by a few tenths of an eV or, in the widest, by over 2 eV, so levels may lie further from one edge or both than is given, and one just inside the true gap may be missed. The edges' error also passes into the formation energies of charged states, and of those with a shallow or localised carrier.", "The functionals r²SCAN and HSE06 agree that this defect can turn positive (a donor level), and that it is stable at a charge of +1 and 0. A level counts here however deep it is, and needn't dope the crystal. Further charges may be stable in each. No level has a value in two of them. These results aren't independent: the hybrid starts from r²SCAN's structures and spins and tries no other charge, and r²SCAN takes HSE06's band edges. The defect wasn't calculated in DD-RSH-CAM.", "Across a series of dopants on In's site in this crystal, r²SCAN, HSE06 and DD-RSH-CAM only partly agree on the trend of the levels that all three give as values. Among 10 dopants, 23 pairs of those levels have the same charges and lie at least 5% of the gap apart in some functional, and all three put 18 of these pairs in the same order. That leaves out any level that one of them doesn't settle, on which they may agree less. On whether a dopant can turn positive, negative, both or neither anywhere in the gap, they agree for 10 of the 11 whose stable charges all three give."]}, "run_times": {"this_property": ["Our DFT code, r²SCAN single point (7 atoms, 121 k-points): 4 s on 4 vCPUs (AMD EPYC).", "Our DFT code, HSE06 single point with band energies (7 atoms, 121 k-points, bands at 3 k-points): 31 s on 16 vCPUs (AMD EPYC).", "Our DFT code, r²SCAN single point with band energies (7 atoms, 432 k-points, bands at 4 k-points): 5 s on 4 vCPUs (AMD EPYC).", "Our DFT code, r²SCAN DFPT Γ-point phonons, permittivity and Born charges with their ground state (7 atoms, 256 k-points, further k-points of its own for the field's response): 15 s on 16 vCPUs (AMD EPYC).", "pydefect, finite-size charge corrections, 21 runs: 1 to 4 s each on 4 vCPUs (AMD EPYC), summing to 47 s.", "Its runs, timed or not, include those on the perfect crystal, and any on an element, but not those behind its hull of competing phases."]}}